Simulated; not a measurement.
{"formula": "La4BiSe2S", "space_group": "Imma", "property": "optical response and colour of a metal", "method": {"name": "r²SCAN+rVV10", "program": "dft", "known_error": "In our tests on 21 metals, its reflectance near 633 nm missed the measured one by 4 percentage points in the median, but by 19 to 28 in copper, TiN and AuAl₂, and in an earlier test by 38 in VN."}, "notes": ["The spectrum is that of independent particles, without local fields or spin–orbit coupling. The free electrons' damping isn't calculated, but taken as 0.1 eV. The transitions between bands are smeared by 0.1 eV, and their lifetimes, which would smooth peaks and dips, are left out.", "A reflectance is a flat surface's at normal incidence, and the colour is that of its mirror reflection in daylight. They and ε are means over polarisations. The film is free-standing and has that mean ε, and the sunlight is AM1.5G. The sphere is far smaller than the wavelength, and a value for a range is a mean over photon energy. The dip is the lowest clear local minimum from 390 to 750 nm, and its place is only rough.", "r²SCAN+rVV10 misplaces the f levels of La, so the transitions from or to them are unreliable.", "The lowest plasmon is taken as the first energy at which ε₁ rises through zero with an ε₂ under 2, or under 5 if that zero is sharp. The strongest peak of energy loss can lie far higher. Over 8 eV ε₁ often grazes zero, so the plasmon can be many eV wide, and another zero could have counted. Its energy hasn't been tested against measurement."], "structure": {"cell": {"a": 8.731, "b": 8.744, "c": 12.363}, "sites": [["La", "8h", 0, 0.0102, 0.7428], ["La", "8i", 0.2347, 0.25, 0.5057], ["Bi", "4a", 0, 0, 0], ["Se", "4b", 0, 0, 0.5], ["Se", "4c", 0.25, 0.25, 0.25], ["S", "4d", 0.25, 0.25, 0.75]], "relaxed_in": "r²SCAN+rVV10", "starting_structure": "a calculated one from the Alexandria database"}, "values": {"unscreened_plasma_energy_of_free_electrons_eV": 2.8, "least_unscreened_plasma_energy_over_polarisations_eV": 2.7, "polarisation_of_plasmon_and_onset": "none, as they are those of the mean ε", "lowest_plasmon_eV": 11.09, "interband_onset_eV": null, "reflectance_percent": {"450 nm": 27, "550 nm": 24, "633 nm": 18, "650 nm": 17}, "permittivity_at_633_nm": {"ε1": 3.5, "ε2": 3.3}, "dip_in_reflectance": {"wavelength_nm": 670, "reflectance_percent": 17}, "interband_ε2": {"0.5 eV": 42, "0.75 eV": 18, "1 eV": 8.2, "1.25 eV": 5.1, "1.5 eV": 3.7, "2 eV": 3.4, "3 eV": 5.9, "5 eV": 7.2}, "colour_CIELAB": {"L*": 56, "a*": -7, "b*": -6, "C*": 9}, "sunlight_absorbed_by_an_opaque_piece_percent": 58, "daylight_through_a_10_nm_film_percent": 60, "width_of_hyperbolic_range_eV": 0.0, "absorption_of_a_small_sphere_in_water_um2_per_um3": {"400 to 700 nm": 15, "700 to 1350 nm": 20}, "mean_interband_ε2_from_800_to_2500_nm": 13}, "ground_state": {"method": "r²SCAN+rVV10", "program": "dft", "energy_above_hull_meV_per_atom": 54, "magnetic_order": "none"}, "notes_on_the_results": {"notes": ["The free electrons' plasma energy is 2.80 eV (2.7 along a, 2.8 along b and 2.8 along c). The mean ε₁ first rises through zero at 1.64 eV, but with an ε₂ of 3.5 that is too damped to count as a plasmon. With such a loss a zero counts only if its width is under a fifth of its energy, and this one's width is 0.56 eV. The lowest zero that is sharp, or has little loss, is the plasmon at 11.09 eV.", "Up to 8 eV, the mean ε₂ of the transitions between bands has a local peak of 8.6 at 5.4 eV. It is already over 1 at 0.3 eV, the lowest energy that is looked at, so no onset is given. A clear window, in which it stays under 1 just above the plasmon, is looked for only where the plasmon lies under 5 eV.", "Between 0.5 and 5 eV, a small sphere of it in water absorbs with its most prominent peak at 1.43 eV, where its cross-section for each volume is 36 μm² per μm³ and ε is −3.1 + 3.8i for the polarisation that absorbs most. The sphere's plasmon needs ε₁ near −3.5 and a small ε₂.", "From 6.27 eV to 6.46 eV, ε₁ is negative for one polarisation and positive for another, and that is the widest of several such stretches. But to count as hyperbolic it has to be larger in size than ε₂ in both, and no such range is 0.05 eV wide. Within that stretch it comes nearest at 6.33 eV, where ε is 0.43 + 7.4i along a, −0.53 + 8.2i along b and 0.23 + 8.4i along c."]}, "run_times": {"this_property": ["r²SCAN+rVV10 single point with independent-particle optics (16 atoms, 5×5×5 k-mesh, 322 bands, k·p interpolation between the k-points): 2.0 min on 16 vCPUs (Intel Xeon)."]}}